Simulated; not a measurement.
{"formula": "Cr2Pd9Zn", "space_group": "P4/mmm", "property": "magnetic ground state among collinear orders", "method": {"name": "r²SCAN", "program": "dft", "known_error": "On metals of V to Ni other than oxides and halides in our tests, it told rightly whether a magnet has a net moment or is an antiferromagnet in 82 of 96, made strong magnets' net moments 14% too large on average, and gave moments to 13 of 22 that have no magnetic order. Its competing phases and elements may have used any of our builds. Put on one zero, their energies agreed within 0.13 meV per atom in nine of ten, but about one magnetic run in fifty ended in another state."}, "notes": ["The moments are spins alone, and a site's is that within a sphere whose radius is about 0.4 of its atom's shortest bond.", "r²SCAN puts the magnetic metals Cr, Fe and Co too low in energy beside many of their compounds, so one that has been made can seem unstable, most of all where that element is among its competing phases.", "Plain r²SCAN's moments in the antiferromagnetic metals that we tested were about right where the measured ones are large, but 1 to 2 μB too high where those are about 2 μB or less. Plain r²SCAN also gives moments, small or large, to many metals that have no magnetic order."], "caution": "Some of these results are doubtful; see the notes after them.", "structure": {"cell": {"a": 3.885, "c": 11.661}, "sites": [["Cr", "2g", 0, 0, 0.3318], ["Pd", "1c", 0.5, 0.5, 0], ["Pd", "2e", 0, 0.5, 0.5], ["Pd", "2h", 0.5, 0.5, 0.3332], ["Pd", "4i", 0, 0.5, 0.1659], ["Zn", "1a", 0, 0, 0]], "relaxed_in": "r²SCAN", "starting_structure": "a calculated one from the Alexandria database"}, "values": {"magnetic_order": "antiferromagnetic", "kind_of_order_is_decided_in_this_method": true, "net_moment_μB_per_formula_unit": 0.0, "site_moments_μB": {"Cr": [3.39, -3.39]}, "list_of_orders": [{"order": "the ground state's order (spins opposed in all of the Cr–Cr pairs at 3.88 Å, all at 3.91 Å and none at 7.78 Å)", "energy_meV_per_magnetic_atom": -145}, {"order": "spins opposed in all of the Cr–Cr pairs at 3.88 Å, all at 3.91 Å and all at 7.78 Å", "energy_meV_per_magnetic_atom": -143}, {"order": "spins opposed in all of the Cr–Cr pairs at 3.88 Å, none at 3.91 Å and all at 7.78 Å", "energy_meV_per_magnetic_atom": -56}, {"order": "spins opposed in all of the Cr–Cr pairs at 3.88 Å, none at 3.91 Å and none at 7.78 Å", "energy_meV_per_magnetic_atom": -40}, {"order": "parallel spins", "energy_meV_per_magnetic_atom": 0}]}, "ground_state": {"method": "r²SCAN", "program": "dft", "energy_above_hull_meV_per_atom": 11}, "notes_on_the_results": {"notes": ["By their coarse meshes of k-points, the list's energies can be several meV off.", "Spins are opposed in all of the Cr–Cr pairs at 3.88 Å and in all at 3.92 Å.", "This is the lowest state found from 12 collinear starts. The list's distances and energies, per Cr, are from rougher runs with fewer k-points, on the structure relaxed from parallel spins. With the two compared states relaxed and with the full k-points, this state lies 140 meV per Cr below parallel spins. The list leaves out further states, from −25 up."]}}